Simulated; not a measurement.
{"material": "amorphous SiO₂/largely crystalline HfO₂ with an oxide layer of 75% B and 25% Ti", "family": "dipole layers between amorphous silica and largely crystalline hafnia", "design": {"dopant": "B", "codopant": "Ti", "share": 25}, "added_cations_1e14_per_cm2": {"B": 5.44, "Ti": 1.81}, "method": "Learned potentials made this structure. NEP89 quenched the two films, and PET-MAD relaxed them, and then, with every mass set to 25 u, melted the middle of the stack at 5000 K, held it at 3200 K for 4.5 ps, cooled it to 1400 K in 9 ps and then to 100 K, and relaxed it. r²SCAN at 500 eV (PAW, Γ point, dipole correction) then relaxed it for up to 12 steps, towards 0.12 eV/Å. Atoms tagged 0 stayed where the potentials put them, and those tagged 2 moved as one body. The undoped stacks' and crystalline oxides' values were calculated beforehand in the DFT code, with the same PAW files. A threshold shift is the vacuum step of a blank, which is the same stack with a layer of HfO₂, less this stack's.", "check_against_measurements": "This method missed its check: for six elements, differences between mean shifts were 0.32 V off, where 0.25 was allowed and predicting no change gives 0.44. That supports a large change's direction, and not its size. The other quantities are unchecked. No measured shift was compared for B. Measured with Ti alone, in other stacks: about +0.25 V for 1 nm of its oxide (Maeng et al., Applied Physics Letters 96, 082905, 2010).", "limits": "There is no silicon channel, gate metal or fixed charge, and the layer was put at the interface by hand. The potentials have no explicit long-range electrostatics. PET-MAD's energies favour large dipoles more than r²SCAN's do, so it probably exaggerates differences between layers. The slab's free faces can set its gap. The melt's height is fixed by an assumed volume for each oxide, which the added thickness mostly repeats.", "note": "This is one small glass. Its step scatters from glass to glass by 0.6 to 1.2 V, depending on the layer, so only the mean of many is a prediction. A state's shares are as the DFT code divides it among the atoms, and another division would give other shares.", "zero_of_the_shifts": "The blank only adds HfO₂ to HfO₂, which should shift nothing, yet its vacuum step lies 0.26 ± 0.05 V from that of the stack with no layer, for an unknown cause. So the zero of these shifts is unsure by about that much, and those from the blank were mostly more negative than the measured ones. This layer's mean shift is negative from the blank and positive from the stack with no layer, so the calculation doesn't show which way it moves a threshold.", "threshold_shift_of_all_cells_V": {"mean": -0.088, "standard_error": 0.072, "cells": 128, "mean_from_the_stack_with_no_layer": 0.177}, "r2SCAN": {"vacuum_step_hafnia_less_silica_eV": -0.276, "slab_gap_eV": 3.706, "highest_filled_state_shares": {"O": 0.95, "Si": 0.0, "Hf": 0.04, "B": 0.0, "Ti": 0.0}, "lowest_empty_state_shares": {"O": 0.21, "Si": 0.0, "Hf": 0.05, "B": 0.0, "Ti": 0.74}, "threshold_shift_V": -0.608, "largest_force_left_eV_per_angstrom": 0.807, "dopants": {"B": {"effective_coordination_number": 2.87, "oxygen_bond_angstrom": 1.364, "share_of_its_oxygens_on_Si": 0.2, "share_of_its_oxygens_on_Hf": 0.67}, "Ti": {"effective_coordination_number": 5.57, "oxygen_bond_angstrom": 1.95, "share_of_its_oxygens_on_Si": 0.0, "share_of_its_oxygens_on_Hf": 0.9}}, "Si_O_Si_bridges": 46, "oxygens_on_one_Si": 4, "O_O_bonds": 0}, "structure_from_the_learned_potentials": {"cell_angstrom": [10.5, 10.5, 29.0], "elements": "O Si O O O O Si O O O Si O O Si O O Si Si Si O O Si O O O Si Si O Si O O O Si O O Si Si O O Si O Si O Si O O O O Si Si O O Si O O Si O O Si O O O O O O O Si O O O Si O O O Hf O O O O O Hf O O Hf O O Hf O O O Hf O O O Hf O O O Hf O Hf O O O O O O O O O O O Hf O O Hf Hf Hf O O Hf O O Hf Hf Hf Hf Hf Hf Hf O O O Hf Hf Hf O O O O O O Hf O O B B O B O Ti Ti B O B O O O O O O B O O O", "tags": "010010001011001101110100101100110100100110001000000100100001011101101111112212221112112212212112212111222112122222112122222121222111111121111212111111111111111111111", "positions_angstrom": [[7.891, 5.193, 6.544], [9.324, 1.478, 10.63], [6.822, 0.282, 8.274], [1.609, 0.13, 8.225], [1.811, 1.412, 10.529], [0.536, 1.276, 6.103], [8.693, 3.921, 7.209], [8.406, 7.182, 8.246], [3.318, 9.037, 11.903], [0.491, 7.145, 8.138], [8.371, 5.057, 10.108], [7.837, 1.769, 10.089], [2.058, 3.404, 5.595], [9.74, 7.282, 9.184], [9.559, 6.154, 10.317], [6.989, 8.841, 10.164], [4.563, 2.6, 8.483], [2.123, 7.974, 11.903], [3.63, 3.974, 10.913], [6.872, 5.588, 9.882], [5.439, 8.671, 7.978], [9.752, 9.085, 11.501], [3.94, 5.146, 5.456], [1.858, 6.798, 5.865], [2.851, 4.971, 9.905], [4.308, 0.776, 6.154], [5.711, 6.039, 10.913], [0.653, 8.642, 12.153], [6.03, 9.64, 9.128], [7.02, 7.79, 6.072], [5.863, 9.622, 12.396], [3.816, 0.982, 12.254], [7.302, 1.797, 8.54], [9.819, 8.702, 9.93], [4.41, 7.724, 5.71], [0.564, 7.515, 6.542], [6.901, 8.522, 11.768], [9.622, 7.086, 5.914], [4.414, 2.258, 5.406], [2.37, 1.732, 12.05], [9.53, 0.188, 11.564], [1.221, 1.483, 9.027], [6.127, 2.892, 8.581], [3.434, 6.524, 6.192], [4.924, 4.753, 11.522], [3.928, 3.719, 7.528], [5.436, 10.142, 5.797], [4.317, 1.161, 7.746], [8.194, 6.815, 6.665], [3.628, 3.622, 5.94], [8.135, 2.38, 7.256], [2.377, 7.026, 13.206], [0.884, 2.815, 6.524], [3.536, 6.479, 7.802], [10.122, 1.45, 9.245], [1.424, 10.497, 6.603], [8.848, 4.271, 8.769], [2.868, 0.084, 5.866], [5.616, 8.594, 6.361], [8.243, 4.377, 11.573], [0.703, 9.109, 6.284], [6.326, 7.025, 12.038], [2.708, 3.342, 12.076], [4.86, 10.266, 10.084], [10.112, 3.799, 6.435], [4.036, 2.703, 9.985], [3.223, 6.478, 9.434], [1.507, 2.741, 8.04], [4.653, 6.911, 10.064], [8.441, 8.518, 12.284], [4.47, 10.123, 11.667], [2.15, 7.338, 10.371], [3.951, 3.529, 15.158], [6.388, 8.657, 19.063], [10.152, 0.623, 22.065], [8.404, 10.007, 21.778], [6.75, 0.835, 19.935], [6.652, 9.685, 23.59], [8.403, 7.283, 21.586], [8.399, 2.034, 21.579], [9.964, 4.882, 18.192], [1.382, 5.745, 18.027], [6.581, 6.181, 19.94], [4.901, 8.538, 23.167], [0.767, 8.494, 17.711], [8.555, 0.719, 14.622], [1.4, 8.539, 23.171], [1.4, 4.761, 21.78], [3.256, 8.457, 18.603], [4.901, 10.008, 21.775], [8.4, 3.285, 23.164], [3.117, 3.376, 19.678], [8.402, 4.758, 21.778], [0.266, 2.185, 15.93], [1.309, 7.367, 19.355], [3.152, 1.992, 23.534], [3.156, 7.244, 23.543], [10.118, 6.154, 19.862], [6.651, 5.872, 22.069], [3.224, 0.878, 19.925], [4.711, 1.926, 16.11], [7.035, 4.861, 16.067], [4.899, 4.76, 21.779], [6.648, 7.244, 23.538], [6.65, 1.993, 23.532], [3.088, 6.178, 19.924], [5.468, 0.891, 17.814], [4.897, 7.285, 21.583], [8.279, 6.104, 18.135], [4.899, 2.034, 21.578], [10.147, 1.991, 23.537], [1.4, 10.009, 21.778], [3.15, 0.623, 22.063], [1.398, 7.287, 21.588], [7.083, 10.098, 16.172], [8.439, 2.221, 19.479], [8.402, 8.537, 23.169], [3.171, 4.724, 18.294], [3.15, 9.685, 23.591], [1.397, 2.036, 21.581], [4.9, 3.285, 23.164], [10.153, 9.684, 23.594], [10.148, 7.242, 23.547], [4.842, 7.414, 19.445], [10.15, 5.875, 22.072], [1.513, 1.934, 19.351], [1.399, 3.287, 23.166], [6.653, 0.622, 22.063], [3.15, 5.875, 22.071], [10.076, 1.864, 14.126], [8.318, 3.598, 18.011], [1.882, 3.14, 17.428], [4.84, 3.38, 17.729], [6.611, 4.781, 18.244], [8.299, 7.563, 19.472], [4.965, 2.033, 19.455], [6.65, 4.433, 23.592], [6.548, 3.382, 19.709], [2.594, 8.072, 15.432], [10.199, 0.839, 19.965], [9.796, 2.62, 11.691], [10.15, 4.432, 23.594], [2.484, 9.402, 16.964], [3.149, 4.433, 23.594], [1.644, 3.915, 15.166], [2.942, 4.413, 15.047], [8.298, 4.91, 15.965], [8.598, 0.806, 18.058], [2.666, 6.999, 14.578], [9.102, 3.56, 13.673], [10.122, 9.928, 18.548], [7.043, 10.225, 17.981], [7.339, 0.62, 15.258], [3.124, 5.774, 15.056], [1.282, 3.046, 16.169], [9.564, 4.997, 16.086], [3.372, 0.485, 16.13], [8.595, 8.918, 18.022], [1.247, 0.383, 17.992], [10.375, 3.302, 19.387], [10.182, 8.677, 19.926], [9.018, 3.588, 12.339], [4.844, 5.962, 18.033], [1.276, 1.367, 13.165], [6.339, 1.537, 15.081]]}, "structure_after_r2SCAN": {"cell_angstrom": [10.5, 10.5, 29.0], "elements": "O Si O O O O Si O O O Si O O Si O O Si Si Si O O Si O O O Si Si O Si O O O Si O O Si Si O O Si O Si O Si O O O O Si Si O O Si O O Si O O Si O O O O O O O Si O O O Si O O O Hf O O O O O Hf O O Hf O O Hf O O O Hf O O O Hf O O O Hf O Hf O O O O O O O O O O O Hf O O Hf Hf Hf O O Hf O O Hf Hf Hf Hf Hf Hf Hf O O O Hf Hf Hf O O O O O O Hf O O B B O B O Ti Ti B O B O O O O O O B O O O", "tags": "010010001011001101110100101100110100100110001000000100100001011101101111112212221112112212212112212111222112122222112122222121222111111121111212111111111111111111111", "positions_angstrom": [[7.891, 5.193, 6.544], [9.308, 1.476, 10.66], [6.822, 0.282, 8.274], [1.609, 0.13, 8.225], [1.898, 1.382, 10.476], [0.536, 1.276, 6.103], [8.693, 3.921, 7.209], [8.406, 7.182, 8.246], [3.285, 9.155, 11.881], [0.491, 7.145, 8.138], [8.354, 5.077, 10.085], [7.834, 1.77, 10.098], [2.058, 3.404, 5.595], [9.74, 7.282, 9.184], [9.556, 6.152, 10.315], [7.002, 8.841, 10.153], [4.563, 2.6, 8.483], [2.175, 8.006, 11.767], [3.626, 4.039, 10.878], [6.86, 5.6, 9.855], [5.439, 8.671, 7.978], [9.795, 9.068, 11.502], [3.94, 5.146, 5.456], [1.858, 6.798, 5.865], [2.827, 5.058, 9.918], [4.308, 0.776, 6.154], [5.714, 6.065, 10.904], [0.691, 8.583, 12.131], [6.03, 9.64, 9.128], [7.02, 7.79, 6.072], [5.888, 9.606, 12.387], [3.98, 1.068, 12.187], [7.302, 1.797, 8.54], [9.826, 8.695, 9.924], [4.41, 7.724, 5.71], [0.564, 7.515, 6.542], [6.931, 8.52, 11.761], [9.622, 7.086, 5.914], [4.414, 2.258, 5.406], [2.513, 1.733, 11.955], [9.61, 0.169, 11.506], [1.221, 1.483, 9.027], [6.127, 2.892, 8.581], [3.434, 6.524, 6.192], [4.929, 4.779, 11.496], [3.928, 3.719, 7.528], [5.436, 10.142, 5.797], [4.317, 1.161, 7.746], [8.194, 6.815, 6.665], [3.628, 3.622, 5.94], [8.135, 2.38, 7.256], [2.566, 6.84, 12.815], [0.884, 2.815, 6.524], [3.536, 6.479, 7.802], [10.138, 1.55, 9.299], [1.424, 10.497, 6.603], [8.848, 4.271, 8.769], [2.868, 0.084, 5.866], [5.616, 8.594, 6.361], [8.229, 4.399, 11.558], [0.703, 9.109, 6.284], [6.366, 7.022, 12.025], [2.688, 3.361, 11.995], [4.874, 10.273, 10.07], [10.112, 3.799, 6.435], [4.035, 2.762, 9.967], [3.238, 6.541, 9.406], [1.507, 2.741, 8.04], [4.661, 6.952, 10.067], [8.469, 8.529, 12.272], [4.521, 10.143, 11.66], [2.175, 7.509, 10.194], [4.461, 3.382, 14.438], [6.998, 8.585, 18.442], [10.792, 0.532, 21.368], [9.044, 9.916, 21.081], [7.383, 0.734, 19.233], [7.292, 9.594, 22.892], [9.043, 7.192, 20.889], [9.04, 1.942, 20.881], [10.545, 4.831, 17.402], [2.024, 5.618, 17.335], [7.223, 6.096, 19.239], [5.541, 8.446, 22.47], [1.36, 8.382, 17.054], [9.077, 0.593, 14.267], [2.041, 8.448, 22.473], [2.041, 4.67, 21.083], [3.88, 8.373, 17.957], [5.541, 9.917, 21.078], [9.041, 3.193, 22.467], [3.796, 3.322, 19.044], [9.042, 4.667, 21.081], [0.684, 2.284, 15.714], [1.929, 7.25, 18.674], [3.793, 1.901, 22.837], [3.796, 7.152, 22.846], [10.722, 6.077, 19.137], [7.292, 5.781, 21.372], [3.852, 0.799, 19.229], [5.244, 1.827, 15.469], [7.674, 4.654, 15.372], [5.539, 4.669, 21.082], [7.288, 7.153, 22.84], [7.291, 1.901, 22.835], [3.728, 6.096, 19.236], [6.027, 0.842, 17.163], [5.538, 7.194, 20.886], [8.882, 6.062, 17.397], [5.539, 1.943, 20.881], [10.788, 1.9, 22.84], [2.041, 9.918, 21.08], [3.791, 0.532, 21.366], [2.038, 7.196, 20.891], [7.512, 9.919, 15.617], [9.098, 2.166, 18.767], [9.043, 8.446, 22.472], [3.83, 4.652, 17.633], [3.79, 9.594, 22.893], [2.038, 1.945, 20.883], [5.54, 3.193, 22.467], [10.793, 9.592, 22.896], [10.789, 7.15, 22.849], [5.479, 7.307, 18.771], [10.791, 5.783, 21.375], [2.147, 1.858, 18.692], [2.04, 3.196, 22.469], [7.293, 0.53, 21.365], [3.79, 5.784, 21.374], [10.381, 1.943, 13.978], [8.97, 3.519, 17.298], [2.679, 2.95, 16.814], [5.451, 3.324, 17.018], [7.256, 4.698, 17.443], [8.928, 7.444, 18.796], [5.585, 2.01, 18.777], [7.291, 4.342, 22.895], [7.204, 3.295, 18.962], [3.151, 7.937, 14.897], [10.823, 0.766, 19.272], [9.709, 2.588, 11.821], [10.791, 4.341, 22.897], [3.073, 9.329, 16.374], [3.789, 4.342, 22.897], [2.147, 3.748, 14.631], [3.448, 4.254, 14.448], [8.918, 4.614, 14.975], [9.171, 0.739, 17.363], [3.088, 6.832, 14.124], [9.161, 3.715, 13.705], [10.73, 9.829, 17.908], [7.603, 10.151, 17.451], [7.784, 0.44, 14.763], [3.614, 5.617, 14.53], [1.872, 2.955, 15.708], [10.125, 4.997, 15.386], [3.953, 0.365, 15.449], [9.188, 8.866, 17.41], [1.854, 0.285, 17.33], [11.028, 3.23, 18.639], [10.83, 8.595, 19.276], [8.975, 3.65, 12.361], [5.479, 5.898, 17.33], [1.447, 1.26, 13.045], [6.852, 1.377, 14.42]]}, "run_times": ["melt and quench of 2 cells with the learned potential PET-MAD, 64 runs (165 atoms): 2,406 to 5,073 s each on 4 vCPUs (AMD EPYC, Intel Xeon).", "r²SCAN relaxation, 128 runs (165 atoms): 118 to 1,093 s each on 16 vCPUs (AMD EPYC, Intel Xeon).", "HSE06 single point, 4 runs (165 atoms): 463 to 652 s each on 16 vCPUs (AMD EPYC, Intel Xeon)."]}